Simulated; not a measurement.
{"formula": "Mg4In4Sn", "space_group": "I4/mmm", "property": "Bader charges", "method": {"name": "r²SCAN, with Bader's analysis of the density", "program": "our DFT code", "known_error": "In our tests on over 100 crystals, our DFT code's and VASP's mean charges of an element differed by 0.01 e in the median, and by about 0.3 e at most, in perchlorates, where our DFT code's match a calculation with all the electrons."}, "notes": ["A Bader charge is not an oxidation state: in a salt it's usually smaller, and in an alloy it also counts how the atoms share the space.", "Our own script averages the atoms' charges, and gives any maximum of the density on a bond between two like atoms of a non-metal or metalloid to those atoms.", "Electrons between the atoms, as in an electride, count as an atom's unless the density has a maximum there.", "The values leave out spin–orbit coupling."], "values": {"mean_charges_e": {"Mg": 1.35, "In": -0.96, "Sn": -1.55}, "mean_basin_volumes_Å3": {"Mg": 9.1, "In": 34.0, "Sn": 39.6}}, "structure": {"cell": {"a": 9.784, "c": 4.425}, "sites": [["Mg", "8h", 0.3343, 0.3343, 0], ["In", "8i", 0.3291, 0, 0], ["Sn", "2a", 0, 0, 0]], "relaxed_in": "r²SCAN", "starting_structure": "a calculated one from the Alexandria database"}, "ground_state": {"method": "r²SCAN", "program": "our DFT code", "energy_above_hull_meV_per_atom": 78, "magnetic_order": "none"}, "run_times": {"this_property": ["Our DFT code, r²SCAN single point with Bader charges (9 atoms, 648 k-points): 32 s on 4 vCPUs (AMD EPYC)."]}}